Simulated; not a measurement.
{"capacitor": "A film of wurtzite Al₀.₆₇Sc₀.₃₃N (0001), 8 cation planes thick, at the polar bulk's lattice, between SrO-ended SrRuO₃(001) electrodes", "model": "It's a periodic stack at 0 K, which starts as one domain with abrupt, coherent interfaces, though the search may move their outermost anions. One slab of the electrode joins the film's top to the next image's bottom, which shorts the capacitor. The cell's area is 82.9 Å², each plane has 9 of the film's cations, and the electrodes are strained onto it. The alloy is one ordered arrangement, with the same composition in every layer, and its rarer cations in zigzag chains of neighbours across the film, so its gap can differ from a random alloy's. Unless a change is named, the film starts stoichiometric, in whole bilayers. Polarisation is counted from the flat, layered form's, so it points to the metal-polar face.", "method": "Plane-wave PAW DFT in VASP 6.6.1 at 520 eV, with 3 irreducible k-points, Gaussian smearing of 0.15 eV and no spin. For each face the learned potential PET-MAD proposed structures, from a basin-hopping search of the registry and the outermost atoms' places, at one orientation of the electrode. Where it found several low ones, they were ranked by three DFT steps each, in a film of 6 cation planes whose middle was held as in the bulk. The whole stack's atoms and its third cell vector were then relaxed in r²SCAN+rVV10, with PET-MAD proposing the steps. Every other method is a single point on that structure. A barrier is the distance from the Fermi level to the film's band edge, extrapolated to its outermost cations along the straight line of the electrostatic potential at its middle's atoms, whose slope is the field. In a polar (001) fluorite that line is fitted with a tail from each face, which falls to 31% a plane, so its field is the one that the middle would have without the faces' distortions. r²SCAN+rVV10's edges are those of a crystal that repeats the film's middle, on a Γ-centred mesh and without spin–orbit coupling. Each other method's edges are those, moved by its difference from r²SCAN+rVV10 in the bulk. r²SCAN+rVV10, PBEsol, LDA and RPBE, whose gaps are too small, are each self-consistent in the whole stack. The values with HSE06's edges keep r²SCAN+rVV10's potential and Fermi level in the stack. The polarisation is the Berry phase of the crystal that repeats the middle, and the displacement field adds the electrons' response to the film's field, by PBEsol's optical permittivity. A layer's offset is null where it lacks a fifth or more of the bulk's anions. A contact is a pair within 1.2 times the sum of its covalent radii, and isn't a bond where anions lie between two metals.", "known_errors": "These ideal interfaces miss our marks against measured ones, which are rough, oxidised and full of defects. Our 52 barriers with HSE06's edges are a mean of 0.6 eV (28%) off, counting three that we couldn't calculate as wholly wrong, and their changes between electrodes 0.47 eV (94%), with 71% of signs right. In GaN the Fermi level always came out too near the valence band, by up to 1.2 eV. In our own tests, HSE06 in the whole stack differed from its edges alone by a mean of 0.15 eV, and by up to 0.7 (25%). An electrode twice as thick moved two stacks' barriers by up to 0.07 eV (3%), and Quantum ESPRESSO matched VASP's PBEsol barriers to a mean of 0.01 eV (under 1%). The barriers' changes on switching also miss our mark. Eight are a mean of 0.7 eV (130%) from measured ones, which is worse than guessing no change. SrRuO₃'s screening length on BaTiO₃ is 2.1 and 3.4 times two measured ones. An electrode twice as thick moved two stacks' changes by 0.05 eV (14 and 10%). Faces of nearly the same energy can have very different barriers, and the search can miss a lower one. Between HfO₂, Hf₀.₅Zr₀.₅O₂ and ZrO₂ on one electrode, beyond the usual shift between those films, 30% of the barriers differed by over 0.25 eV (14% of their mean), and the worst by 2.5 eV, which can reverse the change on switching. So such a difference may come from the face that was found, and not from the film or electrode.", "numerical_checks": "The relaxation took 11 DFT points, and left a largest force of 0.024 eV/Å. A single point with spin ended with moments of up to 1.65 µB, on Ru, and an energy 2.925 eV a cell lower.", "doubts": ["The electrode is strained by up to 6.2%.", "Some of these results are doubtful; see the notes after them."], "the_film's_bulk": {"lattice": "stress-free", "atoms_in_its_cell": 12, "that_cell's_r²SCAN+rVV10_edges_A": [5.636, 5.657, 4.96], "angles_deg": [90.0, 90.0, 119.9], "gaps_eV": {"r²SCAN+rVV10": 3.28, "PBEsol": 2.8, "LDA": 2.75, "RPBE": 2.94, "TASK": 3.93, "HSE06": 4.2}, "the_polar_phase's_r²SCAN+rVV10_polarisation_across_the_film_uC_per_cm2": 106.3, "its_PBEsol_optical_permittivity": 5.7}, "the_electrodes": {"crystal": "cubic perovskite SrRuO₃", "face": "SrO-ended SrRuO₃(001)", "r²SCAN+rVV10_bulk_a_b_c_A": [3.919, 3.919, 3.919], "principal_strains_to_fit_the_film_percent": [6.2, 1.7], "atomic_planes": 7, "atoms_in_its_first_plane": {"O": 5, "Sr": 5}}, "polarised_upwards": {"outcome": "Its middle is no longer one crystal: its layers differ, or its cells side by side do, as in domains. So no barrier or polarisation is given.", "between_the_outermost_cation_planes_A": 17.07, "r²SCAN+rVV10_cation_planes_from_the_bottom": {"height_A": [0.0, 2.5, 4.98, 7.43, 9.87, 12.3, 14.75, 17.07], "cations'_offset_above_their_layer's_anions_A": [0.33, 0.32, 0.33, 0.33, 0.33, 0.33, 0.35, 0.28], "that_offset_in_the_bulk_A": [0.5, 0.5, 0.5, 0.5, 0.5, 0.5, 0.5, 0.5], "states_at_the_Fermi_level_per_eV_and_cation": [0.022, 0.01, 0.0037, 0.00087, 0.00034, 0.00017, 0.00082, 0.0041], "cations'_mean_Bader_charge_e": [2.22, 2.23, 2.23, 2.23, 2.23, 2.23, 2.22, 2.22]}, "r²SCAN+rVV10_interfaces": {"bottom": {"outermost_cations_to_the_electrode's_first_plane_A": 2.72, "that_plane's_buckling_A": 0.23, "outermost_non-metals'_heights_beyond_those_cations_A": {"N": [-0.15, 0.04, 0.04, 0.49, 0.49, 0.5, 0.51, 0.52, 0.53]}, "contacts_from_the_film_to_the_electrode": [{"pair": "Sc–O", "per_nm2": 2.4, "shortest_and_mean_A": [2.12, 2.12]}, {"pair": "N–Sr", "per_nm2": 12.1, "shortest_and_mean_A": [2.61, 2.86]}, {"pair": "Al–Sr", "per_nm2": 8.4, "shortest_and_mean_A": [3.02, 3.36]}, {"pair": "Sc–Sr", "per_nm2": 8.4, "shortest_and_mean_A": [3.02, 3.43]}], "Bader_charge_of_the_electrode's_nearer_half_e_per_nm2": 1.67, "outermost_non-metals'_mean_Bader_charges_e": {"N": -2.08}, "search": "PET-MAD relaxed 192 structures, and DFT tried 4. In J/m² over the chosen one they had 0.01, 0.02, 0.00, 0.01 in r²SCAN+rVV10, roughly, and -0.01, -0.00, 0.00, 0.07 on PET-MAD."}, "top": {"outermost_cations_to_the_electrode's_first_plane_A": 2.43, "that_plane's_buckling_A": 0.86, "outermost_non-metals'_heights_beyond_those_cations_A": {"N": [-0.46, -0.46, -0.41, -0.4, -0.3, -0.3, -0.15, -0.14, 0.09]}, "contacts_from_the_film_to_the_electrode": [{"pair": "Al–O", "per_nm2": 4.8, "shortest_and_mean_A": [1.77, 1.77]}, {"pair": "Sc–O", "per_nm2": 1.2, "shortest_and_mean_A": [1.93, 1.93]}, {"pair": "N–Sr", "per_nm2": 6.0, "shortest_and_mean_A": [2.88, 3.08]}, {"pair": "Al–Sr", "per_nm2": 12.1, "shortest_and_mean_A": [3.1, 3.36]}, {"pair": "Sc–Sr", "per_nm2": 7.2, "shortest_and_mean_A": [3.34, 3.58]}], "Bader_charge_of_the_electrode's_nearer_half_e_per_nm2": -2.82, "outermost_non-metals'_mean_Bader_charges_e": {"N": -2.23}, "search": "PET-MAD relaxed 192 structures, and DFT tried 4. In J/m² over the chosen one they had 0.00, 0.06, 0.29, 0.25 in r²SCAN+rVV10, roughly, and 0.00, 0.04, 0.24, 0.32 on PET-MAD."}}, "r²SCAN+rVV10_structure": {"formula": "Sc24N72Al48O50Sr20Ru15", "cell_A": [[5.636, 0.0, 0.0], [-2.818, 14.715, 0.0], [-0.978, -0.031, 33.432]], "only_these_atoms_are_printed": "those from 0.7 Å inside the outermost cations' planes to 3.7 Å outside", "atoms_x_y_z_A": "Sr 2.98 6.99 -2.84; O 0.11 6.71 -2.83; O 0.16 13.05 -2.82; O 2.92 9.72 -2.76; Sr -2.37 12.51 -2.73; Sr 3.01 0.90 -2.69; Sr 0.16 4.08 -2.68; Sr 0.16 9.51 -2.67; O 0.21 0.43 -2.63; O 3.02 4.42 -2.61; Sc -0.03 0.15 -0.54; N -1.05 11.50 -0.53; N -1.03 8.11 -0.52; N 1.87 6.61 -0.51; Sc 2.80 4.72 -0.51; N 1.87 12.97 -0.50; N 1.62 3.01 -0.49; N 4.43 1.85 -0.49; N -0.81 14.68 -0.04; N -0.80 4.90 -0.04; Al 0.05 12.96 0.00; Al 0.05 6.63 0.01; Al 2.82 8.11 0.15; N 1.88 9.79 0.15; Al 2.81 11.46 0.16; Al -0.08 3.16 0.20; Al 2.73 1.70 0.21; Sc -0.19 9.81 0.32; Al 1.87 6.52 16.44; Al 1.87 13.06 16.44; N 0.08 6.74 16.61; N 0.08 12.84 16.61; N 2.62 14.71 16.66; N 2.63 4.87 16.67; N 2.90 8.00 16.77; Sc -0.97 14.60 16.78; Sc 4.68 4.99 16.78; N 2.90 11.58 16.78; N 2.82 1.73 16.92; N 0.00 3.14 16.93; N -0.25 9.79 17.16; Sc 1.92 9.79 17.41; Al 1.86 3.34 17.44; Al 4.67 1.53 17.44; Al -0.96 8.01 17.45; Al -0.96 11.57 17.46; O -0.99 7.38 19.12; O -0.98 12.18 19.13; O 4.77 1.32 19.19; O 2.02 3.54 19.20; O 2.11 9.80 19.32; Sr 2.07 12.53 19.69; Sr 2.10 7.03 19.69; Sr 2.06 1.14 19.86; Sr 4.82 3.71 19.86; Sr -0.80 9.79 19.98"}}, "notes_on_the_results": {"doubts": ["In this stack, the film didn't keep its starting state throughout. Its middle is no longer one crystal: its layers differ, or its cells side by side do, as in domains. So no barrier or polarisation is given.", "In this stack, the top electrode's plane 1, counted from the film, rearranged, with atoms 0.5 Å (rms) from its crystal's sites."]}, "run_times": ["r²SCAN+rVV10 relaxation of the film's bulk crystal in VASP (12 atoms): 1,844 s on 32 vCPUs (AMD EPYC).", "r²SCAN+rVV10, PBEsol, LDA, RPBE, TASK band edges of the film's bulk crystal in VASP (12 atoms): 82 s on 32 vCPUs (Intel Xeon).", "HSE06 band edges of the film's bulk crystal in VASP (12 atoms): 927 s on 32 vCPUs (AMD EPYC).", "r²SCAN+rVV10 Berry phases and PBEsol optical permittivity of the film's bulk crystal in VASP (12 atoms): 672 s on 32 vCPUs (AMD EPYC).", "r²SCAN+rVV10 relaxation of an electrode's bulk crystal in VASP (5 atoms): 482 s on 16 vCPUs (AMD EPYC).", "search for an interface's structure with the learned potential PET-MAD, 2 runs (157 atoms): 624 to 937 s each on 32 vCPUs (Intel Xeon).", "first relaxation of a capacitor with the learned potential PET-MAD, 8 runs (193 to 229 atoms): 35 to 44 s each on 8 vCPUs (AMD EPYC).", "r²SCAN+rVV10 relaxation of a capacitor in VASP, with steps from PET-MAD, 9 runs (193 to 229 atoms): 5,067 to 14,341 s each on 32 vCPUs (AMD EPYC).", "r²SCAN+rVV10 single point of a capacitor in VASP, with Bader charges by critic2 (229 atoms): 3,495 s on 32 vCPUs (AMD EPYC).", "PBEsol, LDA, RPBE single points of a capacitor in VASP (229 atoms): 4,575 s on 32 vCPUs (AMD EPYC).", "PBEsol single point of a capacitor in VASP (229 atoms): 3,543 s on 32 vCPUs (AMD EPYC).", "r²SCAN+rVV10 single point of a capacitor with spin in VASP (229 atoms): 6,261 s on 32 vCPUs (Intel Xeon).", "TASK single point of a capacitor in VASP (229 atoms): 4,647 s on 32 vCPUs (AMD EPYC).", "r²SCAN+rVV10 band edges and Berry phase of a crystal that repeats the film's middle in VASP (12 atoms): 79 s on 32 vCPUs (AMD EPYC)."]}